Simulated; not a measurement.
{"formula": "Hf4Rh7Ge6", "space_group": "Im-3m", "property": "Bader charges", "method": {"name": "r²SCAN, with Bader's analysis of the density", "program": "our DFT code", "known_error": "In our tests on over 100 crystals, our DFT code's and VASP's mean charges of an element differed by 0.01 e in the median, and by about 0.3 e at most, in perchlorates, where our DFT code's match a calculation with all the electrons."}, "notes": ["Sites are numbered by element in the order of the structure's list, and are given only where an element's atoms differ by 0.05 e or more.", "A Bader charge is not an oxidation state: in a salt it's usually smaller, and in an alloy it also counts how the atoms share the space.", "Our own script averages the atoms' charges, and gives any maximum of the density on a bond between two like atoms of a non-metal or metalloid to those atoms.", "Electrons between the atoms, as in an electride, count as an atom's unless the density has a maximum there.", "The values leave out spin–orbit coupling."], "values": {"mean_charges_e": {"Hf": 1.81, "Rh": -0.84, "Ge": -0.22}, "charges_of_unlike_sites_e": {"Rh1": -0.71, "Rh2": -0.87}, "mean_basin_volumes_Å3": {"Hf": 13.2, "Rh": 17.2, "Ge": 15.7}}, "structure": {"cell": {"a": 8.117}, "sites": [["Hf", "8c", 0.25, 0.25, 0.25], ["Rh", "2a", 0, 0, 0], ["Rh", "12d", 0.25, 0, 0.5], ["Ge", "12e", 0.3142, 0, 0]], "relaxed_in": "r²SCAN", "starting_structure": "a calculated one from the Alexandria database"}, "ground_state": {"method": "r²SCAN", "program": "our DFT code", "energy_above_hull_meV_per_atom": 0, "magnetic_order": "none"}, "run_times": {"this_property": ["Our DFT code, r²SCAN single point with Bader charges (17 atoms, 7×7×7 k-mesh): 43 s on 4 vCPUs (Intel Xeon)."]}}